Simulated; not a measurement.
{"title": "Mg dissolved in ε-TaN", "series": ["Guests in ε-TaN, between the sites", "Guests in ε-TaN, on the Ta site", "Mg in conducting nitrides, between the sites", "Mg in conducting nitrides, on a metal's site"], "method": "Plane-wave PAW DFT in our DFT code, in a neutral periodic cell of the ideal crystal, of fixed size, at 0 K, with no zero-point energy or spin–orbit coupling. The learned potential PET-OMat-S 1.0 proposed starting structures, and gives none of the values. r²SCAN relaxed them with quicker settings: a 2×2×2 k-mesh, a smearing of 0.2 eV, coarser grids, larger cores for a host's late metals, and plane waves that fade out around 390 eV. r²SCAN's energies are single points at those structures, on a 5×4×4 mesh (interpolated from a coarser one) with that cutoff at 510 eV and a search for lower electronic and magnetic states, and are extrapolated from a smearing of 0.1 eV to none. PBEsol, RPBE and optB86b-vdW gave single points on the coarse mesh, with spin only where r²SCAN has moments and with those structures stretched to each one's own lattice, and take r²SCAN's correction for the mesh. Tantalum has 13 valence electrons.", "definitions": "A solution energy is that of putting one guest atom in the crystal, and is positive where that costs energy. The guest comes from hexagonal close-packed Mg. A removed host atom goes to a reservoir at either of two limits. Each is where the host meets that pure element (body-centred cubic Ta; N₂ gas) or, if that comes first, where the other element's vacancies cost nothing. Each method has its own limits, which are named as in r²SCAN. These are outer bounds, which ignore antisites, the host's other compounds and any that the guest would form. A relaxation volume is by how much the defect would swell the crystal at a fixed shape (which the bulk modulus also assumes), from the cell's pressure. The strain energy is roughly what that swelling would take off the solution energy, and hasn't been taken off. A route's highest saddle includes the making of any vacancy, and so is its activation energy in equilibrium, along its easiest direction. Routes and sites that aren't listed aren't compared, and may be lower.", "known_errors": "These solution energies haven't been checked against measurements. Interstitials' barriers in compounds haven't been checked against measurements. In compounds, activation energies were on average 51% off the measured ones, and 9 of 10 were too high. That misses our mark for the values. In tests, a final mesh 1.6 times as dense moved 9 solution energies by 0.03 eV on average (0.9% of their size, and 0.06 eV at most). Cells of twice the size moved 15 solution energies by 0.05 eV on average (1.4% of their size, and 0.19 eV at most). VASP in our DFT code's place moved 9 solution energies by 0.01 eV on average (0.3% of their size, and 0.03 eV at most).", "doubts": ["Some of these results are doubtful; see the notes after them."], "host": {"name": "ε-TaN", "structure": "the hexagonal ε phase", "space_group": "P-62m (189)", "r²SCAN lattice constants, Å": [5.201, 5.201, 2.909], "r²SCAN bulk modulus, GPa": 324, "supercell": "270 sites, at least 14.55 Å from their images", "formation energy, eV per atom": {"r²SCAN": -1.35, "PBEsol": -1.34, "RPBE": -0.98, "optB86b-vdW": -1.34}, "r²SCAN mean Bader charges, e": {"Ta": 1.72, "N": -1.72}, "r²SCAN chemical potentials, in eV from the pure elements'": {"Ta-rich": {"Ta": 0.0, "N": -2.7}, "N-rich": {"Ta": -2.7, "N": 0.0}}}, "sites": {"on the Ta site": {"solution energy, eV": {"against pure Ta": {"r²SCAN": 0.47, "PBEsol": 0.67, "RPBE": 0.41, "optB86b-vdW": 0.51}, "Ta-rich": {"r²SCAN": 0.47, "PBEsol": 0.67, "RPBE": 0.41, "optB86b-vdW": 0.51}, "N-rich": {"r²SCAN": -2.23, "PBEsol": -2.02, "RPBE": -1.56, "optB86b-vdW": -2.18}}, "agreement": "r²SCAN, PBEsol, RPBE and optB86b-vdW put its value against pure Ta from 0.41 to 0.67 eV, a spread of 55% of r²SCAN's value.", "in r²SCAN": {"guest's nearest atoms' distances, Å": {"N": [2.19, 2.19, 2.19, 2.19, 2.19, 2.19]}, "guest's Bader charge, e": 1.73, "guest's Bader volume, Å³": 4.5, "guest's moment, μB": 0.0, "relaxation volume, Å³": -1.1, "those distances in the perfect crystal, Å": {"N": [2.16, 2.16, 2.16, 2.16, 2.16, 2.16]}, "guest's distance from the site, Å": 0.0, "largest move of a host atom, Å": 0.03, "strain energy of the fixed cell, eV": 0.0, "atoms around the guest (x y z from it, Å)": "N -0.55 -1.52 -1.48; N -0.55 -1.52 1.48; N 1.59 0.29 -1.48; N -1.04 1.24 -1.48; N 1.59 0.29 1.48; N -1.04 1.24 1.48; Ta 0.00 0.00 -2.88; Ta 0.00 0.00 2.88; Ta 0.00 -2.97 0.00; Ta -2.58 1.49 0.00; Ta 2.58 1.49 0.00; Ta 2.59 -1.49 -1.45; Ta 2.59 -1.49 1.45; Ta -2.59 -1.50 -1.45; Ta -2.59 -1.50 1.45; Ta -0.01 2.99 -1.45; Ta -0.01 2.99 1.45", "each Wyckoff site's energy over the lowest, with the quicker settings, eV": [["1a", 0.94], ["2d", 0.0]]}}, "added, as an interstitial": {"solution energy, eV": {"r²SCAN": 9.91, "PBEsol": 9.59, "RPBE": 9.62, "optB86b-vdW": 9.32}, "agreement": "r²SCAN, PBEsol, RPBE and optB86b-vdW put it from 9.32 to 9.91 eV, a spread of 6% of r²SCAN's value.", "in r²SCAN": {"form": "The guest lies off the sites, 0.93 Å from the nearest. Empty or shared sites: Ta (0.9 Å from the guest), Ta (3.8 Å from the guest). An atom of Ta (2.3 Å from the guest) lies off the sites, 2.2 Å from an atom of N. An atom of Ta (4.5 Å from the guest) lies off the sites, 2.01 Å from an atom of N.", "guest's nearest atoms' distances, Å": {"N": [2.05, 2.14, 2.14], "Ta": [2.29, 2.31]}, "guest's Bader charge, e": 1.58, "guest's Bader volume, Å³": 4.5, "guest's moment, μB": 0.0, "relaxation volume, Å³": 12.0, "atoms around the guest (x y z from it, Å)": "N -0.88 1.53 1.05; N -0.91 -1.69 0.95; N 1.92 -0.05 0.95; Ta 0.17 -0.28 2.26; Ta 0.03 -0.04 -2.31; N -0.99 1.72 -2.02; N 2.06 -0.04 -2.03; N -0.99 -1.81 -2.03; Ta -2.57 1.44 -0.52; Ta 0.03 2.95 -0.52; Ta -2.57 -1.53 -0.54; Ta 2.61 1.46 -0.54; Ta 2.61 -1.55 -0.55; Ta 0.04 -3.04 -0.55; N -3.13 -0.04 0.93; N 1.60 2.69 0.93; N 1.63 -2.82 0.89", "strain energy of the fixed cell, eV": 0.05}}}, "compared": {"Ta-rich": {"lowest of these sites": {"r²SCAN": "Ta site", "PBEsol": "Ta site", "RPBE": "Ta site", "optB86b-vdW": "Ta site"}, "each route's highest saddle over the guest on its lowest site, eV": {"as an interstitial": {"r²SCAN": 10.2, "PBEsol": 9.65, "RPBE": 9.83, "optB86b-vdW": 9.64}, "by Ta vacancies": {"r²SCAN": 7.22, "PBEsol": 7.43, "RPBE": 6.31, "optB86b-vdW": 7.17}}, "lowest of these routes": {"r²SCAN": "by Ta vacancies", "PBEsol": "by Ta vacancies", "RPBE": "by Ta vacancies", "optB86b-vdW": "by Ta vacancies"}}, "N-rich": {"lowest of these sites": {"r²SCAN": "Ta site", "PBEsol": "Ta site", "RPBE": "Ta site", "optB86b-vdW": "Ta site"}, "each route's highest saddle over the guest on its lowest site, eV": {"as an interstitial": {"r²SCAN": 12.9, "PBEsol": 12.34, "RPBE": 11.8, "optB86b-vdW": 12.32}, "by Ta vacancies": {"r²SCAN": 4.52, "PBEsol": 4.74, "RPBE": 4.34, "optB86b-vdW": 4.48}}, "lowest of these routes": {"r²SCAN": "by Ta vacancies", "PBEsol": "by Ta vacancies", "RPBE": "by Ta vacancies", "optB86b-vdW": "by Ta vacancies"}}}, "notes_on_the_results": {"doubts": ["The route as an interstitial has doubts, which its own record lists.", "The route by Ta vacancies has doubts, which its own record lists."]}, "run_times": ["r²SCAN relaxation of the perfect supercell, in our DFT code (270 atoms): 568 s on 16 vCPUs (AMD EPYC).", "r²SCAN single points at the full cutoff, on the fine mesh with a search for lower electronic states, and on the coarse mesh, in our DFT code (270 atoms): 63 s on one H200.", "single points in PBEsol, RPBE, optB86b-vdW, in our DFT code (270 atoms): 1,193 s on 8 vCPUs (AMD EPYC).", "relaxations of a reference crystal or molecule in each functional, in our DFT code, 8 runs (1 to 6 atoms): 5 to 84 s each on 8 vCPUs (AMD EPYC, Intel Xeon).", "a search for single sites' forms with the learned potential PET-OMat-S 1.0, which only proposes structures (270 atoms): 322 s on 4 vCPUs (AMD EPYC).", "r²SCAN relaxations of one site, in our DFT code (270 atoms): 1,293 s on 8 vCPUs (Intel Xeon).", "r²SCAN single points at the full cutoff, on the fine mesh with a search for lower electronic states, and on the coarse mesh, in our DFT code, 9 runs (270 to 271 atoms): 77 to 163 s each on one H100.", "single points in PBEsol, RPBE, optB86b-vdW, in our DFT code, 2 runs (270 to 271 atoms): 22 to 231 s each on one H100.", "a search for forms and paths with the learned potential PET-OMat-S 1.0, which only proposes structures (271 atoms): 3,575 s on 8 vCPUs (AMD EPYC).", "a stretch of the search for the lowest path, which is many r²SCAN relaxations and elastic bands, in our DFT code (271 atoms): 1,853 s on one H100."]}